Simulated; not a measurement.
{"material": "amorphous Zr₀.₈Al₀.₂O₁.₉ on GaN", "family": "amorphous insulators on GaN and silicon carbide", "design": {"channel": "GaN", "host": "Zr", "guest": "Al", "share": 0.2, "nitrogen": 0}, "what": "one periodic stack of amorphous Zr₀.₈Al₀.₂O₁.₉ and GaN(0001), with two interfaces", "formula": "Al8Ga120Zr32H18N120O85", "method": "Quenched from the melt with the learned potential PET-MAD, and partly relaxed in r²SCAN with the channel's inner planes held. The barriers use this stack's line-up, HSE06 edges for the channel, and dielectric-dependent PBE0 edges for the vibrating glass. The channel is two mirrored halves, whose backs are capped with hydrogen and face each other across a gap.", "check_against_measurements": {"summary": "Barriers for holes were compared with 18 photoemission values from three groups, mostly of simple oxides on GaN. A change of insulator within one group's values was 0.63 eV off, against 1.03 eV for predicting no change, but among the metal oxides alone it was hardly better than predicting no change. Barriers for electrons failed the same check (1.6 eV off, no better than no change), and oxynitrides, the interface's own dipole and the other properties are unchecked.", "properties": {"barrier for holes": {"bar": "missed, with an error in a change of 0.63 eV, where 0.5 was allowed and predicting no change gives 1.03", "least_change_taken_as_resolved": "0.65 eV"}}, "failed": {"barrier for electrons": "an error in a change of 1.63 eV, against a bar of 0.50 and 1.60 for predicting no change"}}, "known_limit": "Against 12 measured cases on GaN and SiC, ten of this method's conduction edges were within about 0.8 eV, as often high as low. MgO's was about 3 eV too low, and that of an oxide of Al and Ti 1.5 eV too high. So a change in the barrier for electrons between insulators was no better than predicting none.", "caveats": ["By our own rule, a cell is partly crystallised if its cations' strongest Bragg peak is over half a perfect crystal's. Glassy ones have 0.15 to 0.4 of it, and some lie between.", "The hybrid's gaps of these glasses can miss those of real films by about 2 eV either way. Silica's is 9.9 eV against a measured 8.9 (Afanas'ev and Stesmans, 2000), and MgO's barriers on GaN are 2.3 eV for holes and 0.1 for electrons, against a measured 1.2 and 2.8 (Supardan and colleagues, 2019)."], "against_photoemission": "This very pair wasn't compared. In the check's ZrO₂ on GaN, the insulator's conduction edge over the channel's valence edge is 0.32 eV below one group's measured value, and the barrier for holes is 0.75 eV above one group's measured value. This design may miss by another amount.", "quench_ps": 14.4, "partly_crystallised": false, "strongest_bragg_peak_of_the_cations": 0.242, "barriers_ev": {"electrons": 1.601, "holes": 1.044}, "r2scan_gap_at_one_k_point_ev": 2.406, "largest_force_left_ev_angstrom": 0.128, "structure_from_learned_potential": {"lattice_angstrom": [[9.567, 5.524, 0.0], [-9.567, 5.524, 0.0], [0.0, 0.0, 46.467]], "sites_fractional": [["Ga", 0.0003, 0.5016, 0.6027], ["Ga", 0.1671, 0.8327, 0.6034], ["Ga", 0.0004, 0.9978, 0.6052], ["Ga", 0.1661, 0.3321, 0.6042], ["Ga", 0.3347, 0.6654, 0.6019], ["Ga", 0.3344, 0.1676, 0.6033], ["Ga", 0.4992, 0.4949, 0.603], ["Ga", 0.6654, 0.8345, 0.6046], ["Ga", 0.4973, 0.9966, 0.6046], ["Ga", 0.6676, 0.3304, 0.6015], ["Ga", 0.8304, 0.6652, 0.6039], ["Ga", 0.8325, 0.1633, 0.6045], ["N", 0.1673, 0.6665, 0.5895], ["N", 0.3329, 0.0004, 0.5902], ["N", 0.1646, 0.1641, 0.5906], ["N", 0.3335, 0.496, 0.5897], ["N", 0.5015, 0.8334, 0.5895], ["N", 0.5011, 0.3314, 0.589], ["N", 0.6639, 0.6665, 0.5906], ["N", 0.8343, 0.9984, 0.5912], ["N", 0.6662, 0.1614, 0.5901], ["N", 0.8326, 0.501, 0.5895], ["N", 0.9979, 0.8319, 0.5902], ["N", 0.9984, 0.3312, 0.5904], ["Ga", 0.1668, 0.667, 0.5476], ["Ga", 0.3333, 0.0003, 0.5481], ["Ga", 0.1659, 0.1661, 0.5483], ["Ga", 0.3333, 0.499, 0.5478], ["Ga", 0.5006, 0.8338, 0.5479], ["Ga", 0.4999, 0.333, 0.5474], ["Ga", 0.6663, 0.6669, 0.5482], ["Ga", 0.8335, 0.9995, 0.5485], ["Ga", 0.6664, 0.165, 0.548], ["Ga", 0.8335, 0.5007, 0.5476], ["Ga", 0.9994, 0.8334, 0.5482], ["Ga", 0.9997, 0.3325, 0.5482], ["N", 0.0, 0.5, 0.5342], ["N", 0.1667, 0.8333, 0.5342], ["N", 0.0, 0.0, 0.5342], ["N", 0.1667, 0.3333, 0.5342], ["N", 0.3333, 0.6667, 0.5342], ["N", 0.3333, 0.1667, 0.5342], ["N", 0.5, 0.5, 0.5342], ["N", 0.6667, 0.8333, 0.5342], ["N", 0.5, 0.0, 0.5342], ["N", 0.6667, 0.3333, 0.5342], ["N", 0.8333, 0.6667, 0.5342], ["N", 0.8333, 0.1667, 0.5342], ["Ga", 0.0, 0.5, 0.492], ["Ga", 0.1667, 0.8333, 0.492], ["Ga", 0.0, 0.0, 0.492], ["Ga", 0.1667, 0.3333, 0.492], ["Ga", 0.3333, 0.6667, 0.492], ["Ga", 0.3333, 0.1667, 0.492], ["Ga", 0.5, 0.5, 0.492], ["Ga", 0.6667, 0.8333, 0.492], ["Ga", 0.5, 0.0, 0.492], ["Ga", 0.6667, 0.3333, 0.492], ["Ga", 0.8333, 0.6667, 0.492], ["Ga", 0.8333, 0.1667, 0.492], ["N", 0.1667, 0.6667, 0.4783], ["N", 0.3333, 1.0, 0.4783], ["N", 0.1667, 0.1667, 0.4783], ["N", 0.3333, 0.5, 0.4783], ["N", 0.5, 0.8333, 0.4783], ["N", 0.5, 0.3333, 0.4783], ["N", 0.6667, 0.6667, 0.4783], ["N", 0.8333, 1.0, 0.4783], ["N", 0.6667, 0.1667, 0.4783], ["N", 0.8333, 0.5, 0.4783], ["N", 0.0, 0.8333, 0.4783], ["N", 1.0, 0.3333, 0.4783], ["Ga", 0.1667, 0.6667, 0.4361], ["Ga", 0.3333, 1.0, 0.4361], ["Ga", 0.1667, 0.1667, 0.4361], ["Ga", 0.3333, 0.5, 0.4361], ["Ga", 0.5, 0.8333, 0.4361], ["Ga", 0.5, 0.3333, 0.4361], ["Ga", 0.6667, 0.6667, 0.4361], ["Ga", 0.8333, 1.0, 0.4361], ["Ga", 0.6667, 0.1667, 0.4361], ["Ga", 0.8333, 0.5, 0.4361], ["Ga", 0.0, 0.8333, 0.4361], ["Ga", 1.0, 0.3333, 0.4361], ["N", 0.0, 0.5, 0.4224], ["N", 0.1667, 0.8333, 0.4224], ["N", 0.0, 0.0, 0.4224], ["N", 0.1667, 0.3333, 0.4224], ["N", 0.3333, 0.6667, 0.4224], ["N", 0.3333, 0.1667, 0.4224], ["N", 0.5, 0.5, 0.4224], ["N", 0.6667, 0.8333, 0.4224], ["N", 0.5, 0.0, 0.4224], ["N", 0.6667, 0.3333, 0.4224], ["N", 0.8333, 0.6667, 0.4224], ["N", 0.8333, 0.1667, 0.4224], ["Ga", 0.0, 0.5, 0.3802], ["Ga", 0.1667, 0.8333, 0.3802], ["Ga", 0.0, 0.0, 0.3802], ["Ga", 0.1667, 0.3333, 0.3802], ["Ga", 0.3333, 0.6667, 0.3802], ["Ga", 0.3333, 0.1667, 0.3802], ["Ga", 0.5, 0.5, 0.3802], ["Ga", 0.6667, 0.8333, 0.3802], ["Ga", 0.5, 0.0, 0.3802], ["Ga", 0.6667, 0.3333, 0.3802], ["Ga", 0.8333, 0.6667, 0.3802], ["Ga", 0.8333, 0.1667, 0.3802], ["N", 0.1667, 0.6667, 0.3665], ["N", 0.3333, 1.0, 0.3665], ["N", 0.1667, 0.1667, 0.3665], ["N", 0.3333, 0.5, 0.3665], ["N", 0.5, 0.8333, 0.3665], ["N", 0.5, 0.3333, 0.3665], ["N", 0.6667, 0.6667, 0.3665], ["N", 0.8333, 1.0, 0.3665], ["N", 0.6667, 0.1667, 0.3665], ["N", 0.8333, 0.5, 0.3665], ["N", 0.0, 0.8333, 0.3665], ["N", 1.0, 0.3333, 0.3665], ["H", 0.3333, 1.0, 0.3445], ["H", 0.1667, 0.1667, 0.3445], ["H", 0.3333, 0.5, 0.3445], ["H", 0.5, 0.8333, 0.3445], ["H", 0.6667, 0.6667, 0.3445], ["H", 0.6667, 0.1667, 0.3445], ["H", 0.8333, 0.5, 0.3445], ["H", 0.0, 0.8333, 0.3445], ["H", 1.0, 0.3333, 0.3445], ["Ga", 0.0027, 0.4976, 0.0004], ["Ga", 0.1689, 0.8352, 0.9996], ["Ga", 0.0052, 0.0039, 0.9985], ["Ga", 0.1694, 0.3374, 0.002], ["Ga", 0.3365, 0.6696, 0.0002], ["Ga", 0.3393, 0.1695, 0.9991], ["Ga", 0.5033, 0.5036, 0.0005], ["Ga", 0.677, 0.8361, 0.9969], ["Ga", 0.5022, 0.0001, 0.9988], ["Ga", 0.6692, 0.3343, 0.0008], ["Ga", 0.835, 0.666, 0.0019], ["Ga", 0.8349, 0.1667, 0.0012], ["N", 0.1679, 0.6664, 0.0136], ["N", 0.3381, 0.0028, 0.0135], ["N", 0.1715, 0.1693, 0.0129], ["N", 0.3357, 0.504, 0.0146], ["N", 0.5077, 0.8355, 0.0122], ["N", 0.5029, 0.3362, 0.0138], ["N", 0.6699, 0.6703, 0.0138], ["N", 0.8386, 0.0013, 0.0135], ["N", 0.6666, 0.1654, 0.0135], ["N", 0.8367, 0.4998, 0.0144], ["N", 0.0029, 0.8363, 0.0134], ["N", 0.0006, 0.332, 0.0149], ["Ga", 0.1669, 0.6666, 0.0556], ["Ga", 0.3344, 0.0005, 0.0554], ["Ga", 0.1672, 0.1662, 0.0554], ["Ga", 0.3337, 0.5009, 0.0562], ["Ga", 0.5019, 0.8339, 0.055], ["Ga", 0.5, 0.3336, 0.0557], ["Ga", 0.6668, 0.6677, 0.0557], ["Ga", 0.8341, 0.9993, 0.0554], ["Ga", 0.6663, 0.1661, 0.0557], ["Ga", 0.8338, 0.4996, 0.0561], ["Ga", 0.0009, 0.8341, 0.0556], ["Ga", 0.9999, 0.3331, 0.0564], ["N", 0.0, 0.5, 0.0697], ["N", 0.1667, 0.8333, 0.0697], ["N", 0.0, 0.0, 0.0697], ["N", 0.1667, 0.3333, 0.0697], ["N", 0.3333, 0.6667, 0.0697], ["N", 0.3333, 0.1667, 0.0697], ["N", 0.5, 0.5, 0.0697], ["N", 0.6667, 0.8333, 0.0697], ["N", 0.5, 0.0, 0.0697], ["N", 0.6667, 0.3333, 0.0697], ["N", 0.8333, 0.6667, 0.0697], ["N", 0.8333, 0.1667, 0.0697], ["Ga", 0.0, 0.5, 0.1118], ["Ga", 0.1667, 0.8333, 0.1118], ["Ga", 0.0, 0.0, 0.1118], ["Ga", 0.1667, 0.3333, 0.1118], ["Ga", 0.3333, 0.6667, 0.1118], ["Ga", 0.3333, 0.1667, 0.1118], ["Ga", 0.5, 0.5, 0.1118], ["Ga", 0.6667, 0.8333, 0.1118], ["Ga", 0.5, 0.0, 0.1118], ["Ga", 0.6667, 0.3333, 0.1118], ["Ga", 0.8333, 0.6667, 0.1118], ["Ga", 0.8333, 0.1667, 0.1118], ["N", 0.1667, 0.6667, 0.1256], ["N", 0.3333, 1.0, 0.1256], ["N", 0.1667, 0.1667, 0.1256], ["N", 0.3333, 0.5, 0.1256], ["N", 0.5, 0.8333, 0.1256], ["N", 0.5, 0.3333, 0.1256], ["N", 0.6667, 0.6667, 0.1256], ["N", 0.8333, 1.0, 0.1256], ["N", 0.6667, 0.1667, 0.1256], ["N", 0.8333, 0.5, 0.1256], ["N", 0.0, 0.8333, 0.1256], ["N", 1.0, 0.3333, 0.1256], ["Ga", 0.1667, 0.6667, 0.1677], ["Ga", 0.3333, 1.0, 0.1677], ["Ga", 0.1667, 0.1667, 0.1677], ["Ga", 0.3333, 0.5, 0.1677], ["Ga", 0.5, 0.8333, 0.1677], ["Ga", 0.5, 0.3333, 0.1677], ["Ga", 0.6667, 0.6667, 0.1677], ["Ga", 0.8333, 1.0, 0.1677], ["Ga", 0.6667, 0.1667, 0.1677], ["Ga", 0.8333, 0.5, 0.1677], ["Ga", 0.0, 0.8333, 0.1677], ["Ga", 1.0, 0.3333, 0.1677], ["N", 0.0, 0.5, 0.1815], ["N", 0.1667, 0.8333, 0.1815], ["N", 0.0, 0.0, 0.1815], ["N", 0.1667, 0.3333, 0.1815], ["N", 0.3333, 0.6667, 0.1815], ["N", 0.3333, 0.1667, 0.1815], ["N", 0.5, 0.5, 0.1815], ["N", 0.6667, 0.8333, 0.1815], ["N", 0.5, 0.0, 0.1815], ["N", 0.6667, 0.3333, 0.1815], ["N", 0.8333, 0.6667, 0.1815], ["N", 0.8333, 0.1667, 0.1815], ["Ga", 0.0, 0.5, 0.2236], ["Ga", 0.1667, 0.8333, 0.2236], ["Ga", 0.0, 0.0, 0.2236], ["Ga", 0.1667, 0.3333, 0.2236], ["Ga", 0.3333, 0.6667, 0.2236], ["Ga", 0.3333, 0.1667, 0.2236], ["Ga", 0.5, 0.5, 0.2236], ["Ga", 0.6667, 0.8333, 0.2236], ["Ga", 0.5, 0.0, 0.2236], ["Ga", 0.6667, 0.3333, 0.2236], ["Ga", 0.8333, 0.6667, 0.2236], ["Ga", 0.8333, 0.1667, 0.2236], ["N", 0.1667, 0.6667, 0.2373], ["N", 0.3333, 1.0, 0.2373], ["N", 0.1667, 0.1667, 0.2373], ["N", 0.3333, 0.5, 0.2373], ["N", 0.5, 0.8333, 0.2373], ["N", 0.5, 0.3333, 0.2373], ["N", 0.6667, 0.6667, 0.2373], ["N", 0.8333, 1.0, 0.2373], ["N", 0.6667, 0.1667, 0.2373], ["N", 0.8333, 0.5, 0.2373], ["N", 0.0, 0.8333, 0.2373], ["N", 1.0, 0.3333, 0.2373], ["H", 0.3333, 1.0, 0.2593], ["H", 0.1667, 0.1667, 0.2593], ["H", 0.3333, 0.5, 0.2593], ["H", 0.5, 0.8333, 0.2593], ["H", 0.6667, 0.6667, 0.2593], ["H", 0.6667, 0.1667, 0.2593], ["H", 0.8333, 0.5, 0.2593], ["H", 0.0, 0.8333, 0.2593], ["H", 1.0, 0.3333, 0.2593], ["O", 0.0377, 0.329, 0.8653], ["Zr", 0.1116, 0.9403, 0.7921], ["O", 0.6917, 0.9996, 0.7857], ["O", 0.3355, 0.1796, 0.7579], ["O", 0.0758, 0.935, 0.9083], ["Zr", 0.8852, 0.8155, 0.9337], ["O", 0.794, 0.5045, 0.8], ["Zr", 0.9854, 0.2904, 0.9341], ["O", 0.2259, 0.6735, 0.6858], ["O", 0.763, 0.5495, 0.8571], ["Zr", 0.8571, 0.3366, 0.6654], ["O", 0.1666, 0.361, 0.9623], ["O", 0.1904, 0.8421, 0.9611], ["O", 0.8318, 0.9893, 0.7325], ["Zr", 0.8295, 0.3514, 0.7773], ["Zr", 0.9073, 0.0995, 0.7737], ["Zr", 0.252, 0.4141, 0.8743], ["O", 0.0214, 0.0074, 0.9581], ["O", 0.1025, 0.7394, 0.8644], ["Zr", 0.6353, 0.3664, 0.8314], ["O", 0.6714, 0.3362, 0.9611], ["O", 0.2124, 0.4971, 0.7284], ["O", 0.4628, 0.6543, 0.6864], ["Zr", 0.1959, 0.122, 0.9282], ["O", 0.4847, 0.5203, 0.9622], ["O", 0.6205, 0.5087, 0.6957], ["Al", 0.7892, 0.6641, 0.7895], ["Zr", 0.3101, 0.0338, 0.725], ["Zr", 0.844, 0.4945, 0.9368], ["O", 0.7415, 0.7382, 0.9037], ["Zr", 0.2524, 0.5106, 0.6721], ["O", 0.347, 0.201, 0.6428], ["O", 0.114, 0.9779, 0.6972], ["O", 0.226, 0.4079, 0.8295], ["Al", 0.2435, 0.7184, 0.7977], ["O", 0.4946, 0.4248, 0.8514], ["O", 0.3467, 0.6586, 0.6408], ["O", 0.0025, 0.1554, 0.6918], ["O", 0.1745, 0.3357, 0.6439], ["O", 0.6715, 0.316, 0.6412], ["O", 0.337, 0.6837, 0.9591], ["O", 0.0254, 0.4032, 0.6945], ["O", 0.7205, 0.3432, 0.6938], ["O", 0.9822, 0.4917, 0.642], ["O", 0.821, 0.6808, 0.644], ["O", 0.4734, 0.9674, 0.6432], ["Zr", 0.6218, 0.0017, 0.7405], ["Zr", 0.3919, 0.7607, 0.8783], ["Al", 0.0513, 0.3924, 0.8283], ["O", 0.3752, 0.9166, 0.7068], ["O", 0.6434, 0.9848, 0.6945], ["O", 0.7993, 0.6728, 0.7503], ["Zr", 0.4407, 0.5157, 0.8164], ["O", 0.6552, 0.3622, 0.7525], ["Al", 0.0986, 0.3099, 0.7157], ["O", 0.4838, 0.3287, 0.802], ["O", 0.3528, 0.1771, 0.959], ["O", 0.8296, 0.1579, 0.646], ["O", 0.9802, 0.4635, 0.9609], ["O", 0.145, 0.8271, 0.6424], ["O", 0.6727, 0.8436, 0.6457], ["O", 0.6204, 0.2, 0.8533], ["Zr", 0.6327, 0.662, 0.6683], ["Zr", 0.1112, 0.613, 0.7221], ["O", 0.8573, 0.1173, 0.9081], ["O", 0.7225, 0.8646, 0.9573], ["Zr", 0.9557, 0.6143, 0.8382], ["O", 0.8323, 0.1626, 0.9613], ["O", 0.2277, 0.697, 0.7583], ["O", 0.5237, 0.4858, 0.6435], ["O", 0.1315, 0.1323, 0.7974], ["Al", 0.1154, 0.8, 0.8992], ["O", 0.1579, 0.2737, 0.9126], ["Zr", 0.9993, 0.8062, 0.6674], ["O", 0.8075, 0.1988, 0.7492], ["Zr", 0.5273, 0.2214, 0.9278], ["O", 0.2544, 0.3443, 0.6949], ["O", 0.773, 0.0788, 0.8471], ["O", 0.428, 0.6141, 0.8581], ["Zr", 0.6157, 0.5504, 0.8861], ["O", 0.635, 0.1406, 0.9101], ["O", 0.49, 0.0765, 0.7517], ["Al", 0.2409, 0.2584, 0.7714], ["O", 0.6336, 0.6411, 0.8032], ["O", 0.9505, 0.7608, 0.8103], ["O", 0.5305, 0.7955, 0.742], ["O", 0.9153, 0.9159, 0.7755], ["O", 0.3532, 0.4418, 0.774], ["Zr", 0.8198, 0.0046, 0.6774], ["O", 0.1004, 0.573, 0.8154], ["Zr", 0.7652, 0.5024, 0.7235], ["Zr", 0.1877, 0.1674, 0.6713], ["O", 0.9304, 0.4925, 0.7449], ["O", 0.9006, 0.3811, 0.9097], ["O", 0.6558, 0.4193, 0.9105], ["O", 0.4239, 0.4651, 0.9052], ["O", 0.2442, 0.8758, 0.8028], ["O", 0.8771, 0.3951, 0.8412], ["O", 0.2835, 0.8281, 0.9088], ["O", 0.2482, 0.5585, 0.9003], ["Zr", 0.3361, 0.5109, 0.9389], ["O", 0.9649, 0.6729, 0.703], ["O", 0.383, 0.1904, 0.6957], ["O", 0.3589, 0.1634, 0.9039], ["O", 0.1202, 0.9058, 0.7492], ["O", 0.9571, 0.6769, 0.9161], ["O", 0.5389, 0.8372, 0.907], ["Zr", 0.8092, 0.235, 0.8743], ["O", 0.3773, 0.6714, 0.798], ["O", 0.0058, 0.9991, 0.6465], ["O", 0.8165, 0.8178, 0.6911], ["O", 0.6366, 0.2166, 0.7981], ["O", 0.4957, 0.9832, 0.9573], ["O", 0.8306, 0.6548, 0.9621], ["Al", 0.5092, 0.233, 0.7725], ["Zr", 0.4384, 0.8391, 0.6742], ["Zr", 0.3731, 0.6229, 0.7561], ["O", 0.0941, 0.2255, 0.7486], ["Zr", 0.6792, 0.9963, 0.9311], ["O", 0.9569, 0.2862, 0.7973], ["Zr", 0.5385, 0.3292, 0.6692], ["Zr", 0.9235, 0.8686, 0.7327], ["O", 0.4554, 0.8852, 0.8444], ["Zr", 0.6139, 0.0412, 0.824], ["Al", 0.3278, 0.8327, 0.9455]]}, "structure_after_r2scan": {"lattice_angstrom": [[9.567, 5.524, 0.0], [-9.567, 5.524, 0.0], [0.0, 0.0, 46.467]], "sites_fractional": [["Ga", 0.9994, 0.5014, 0.603], ["Ga", 0.1664, 0.833, 0.6039], ["Ga", 0.0001, 0.9985, 0.6054], ["Ga", 0.1661, 0.3336, 0.6045], ["Ga", 0.3339, 0.666, 0.6024], ["Ga", 0.3336, 0.1687, 0.6032], ["Ga", 0.4993, 0.4956, 0.6031], ["Ga", 0.6653, 0.8353, 0.6048], ["Ga", 0.4963, 0.997, 0.6048], ["Ga", 0.667, 0.3306, 0.6016], ["Ga", 0.8304, 0.6662, 0.604], ["Ga", 0.8322, 0.1637, 0.6048], ["N", 0.1665, 0.6667, 0.5897], ["N", 0.3321, 0.0008, 0.5903], ["N", 0.1641, 0.1654, 0.5906], ["N", 0.3338, 0.4974, 0.5898], ["N", 0.5009, 0.8338, 0.5898], ["N", 0.5011, 0.3321, 0.589], ["N", 0.664, 0.6675, 0.5906], ["N", 0.8342, 0.9992, 0.5912], ["N", 0.6658, 0.1617, 0.5902], ["N", 0.8321, 0.5014, 0.5896], ["N", 0.9979, 0.8328, 0.5903], ["N", 0.998, 0.3316, 0.5905], ["Ga", 0.1666, 0.667, 0.5479], ["Ga", 0.3334, 0.0001, 0.5483], ["Ga", 0.1659, 0.1663, 0.5484], ["Ga", 0.3333, 0.4993, 0.548], ["Ga", 0.5007, 0.8339, 0.5481], ["Ga", 0.4999, 0.3332, 0.5474], ["Ga", 0.6664, 0.6672, 0.5483], ["Ga", 0.8337, 0.9999, 0.5486], ["Ga", 0.6665, 0.1651, 0.5481], ["Ga", 0.8334, 0.5009, 0.5478], ["Ga", 0.9997, 0.8336, 0.5483], ["Ga", 0.9997, 0.3327, 0.5483], ["N", 0.0, 0.5, 0.5342], ["N", 0.1667, 0.8333, 0.5342], ["N", 0.0, 0.0, 0.5342], ["N", 0.1667, 0.3333, 0.5342], ["N", 0.3333, 0.6667, 0.5342], ["N", 0.3333, 0.1667, 0.5342], ["N", 0.5, 0.5, 0.5342], ["N", 0.6667, 0.8333, 0.5342], ["N", 0.5, 0.0, 0.5342], ["N", 0.6667, 0.3333, 0.5342], ["N", 0.8333, 0.6667, 0.5342], ["N", 0.8333, 0.1667, 0.5342], ["Ga", 0.0, 0.5, 0.492], ["Ga", 0.1667, 0.8333, 0.492], ["Ga", 0.0, 0.0, 0.492], ["Ga", 0.1667, 0.3333, 0.492], ["Ga", 0.3333, 0.6667, 0.492], ["Ga", 0.3333, 0.1667, 0.492], ["Ga", 0.5, 0.5, 0.492], ["Ga", 0.6667, 0.8333, 0.492], ["Ga", 0.5, 0.0, 0.492], ["Ga", 0.6667, 0.3333, 0.492], ["Ga", 0.8333, 0.6667, 0.492], ["Ga", 0.8333, 0.1667, 0.492], ["N", 0.1667, 0.6667, 0.4783], ["N", 0.3333, 1.0, 0.4783], ["N", 0.1667, 0.1667, 0.4783], ["N", 0.3333, 0.5, 0.4783], ["N", 0.5, 0.8333, 0.4783], ["N", 0.5, 0.3333, 0.4783], ["N", 0.6667, 0.6667, 0.4783], ["N", 0.8333, 1.0, 0.4783], ["N", 0.6667, 0.1667, 0.4783], ["N", 0.8333, 0.5, 0.4783], ["N", 0.0, 0.8333, 0.4783], ["N", 1.0, 0.3333, 0.4783], ["Ga", 0.1667, 0.6667, 0.4361], ["Ga", 0.3333, 1.0, 0.4361], ["Ga", 0.1667, 0.1667, 0.4361], ["Ga", 0.3333, 0.5, 0.4361], ["Ga", 0.5, 0.8333, 0.4361], ["Ga", 0.5, 0.3333, 0.4361], ["Ga", 0.6667, 0.6667, 0.4361], ["Ga", 0.8333, 1.0, 0.4361], ["Ga", 0.6667, 0.1667, 0.4361], ["Ga", 0.8333, 0.5, 0.4361], ["Ga", 0.0, 0.8333, 0.4361], ["Ga", 1.0, 0.3333, 0.4361], ["N", 0.0, 0.5, 0.4224], ["N", 0.1667, 0.8333, 0.4224], ["N", 0.0, 0.0, 0.4224], ["N", 0.1667, 0.3333, 0.4224], ["N", 0.3333, 0.6667, 0.4224], ["N", 0.3333, 0.1667, 0.4224], ["N", 0.5, 0.5, 0.4224], ["N", 0.6667, 0.8333, 0.4224], ["N", 0.5, 0.0, 0.4224], ["N", 0.6667, 0.3333, 0.4224], ["N", 0.8333, 0.6667, 0.4224], ["N", 0.8333, 0.1667, 0.4224], ["Ga", 0.0, 0.5, 0.3802], ["Ga", 0.1667, 0.8333, 0.3802], ["Ga", 0.0, 0.0, 0.3802], ["Ga", 0.1667, 0.3333, 0.3802], ["Ga", 0.3333, 0.6667, 0.3802], ["Ga", 0.3333, 0.1667, 0.3802], ["Ga", 0.5, 0.5, 0.3802], ["Ga", 0.6667, 0.8333, 0.3802], ["Ga", 0.5, 0.0, 0.3802], ["Ga", 0.6667, 0.3333, 0.3802], ["Ga", 0.8333, 0.6667, 0.3802], ["Ga", 0.8333, 0.1667, 0.3802], ["N", 0.1667, 0.6667, 0.3665], ["N", 0.3333, 1.0, 0.3665], ["N", 0.1667, 0.1667, 0.3665], ["N", 0.3333, 0.5, 0.3665], ["N", 0.5, 0.8333, 0.3665], ["N", 0.5, 0.3333, 0.3665], ["N", 0.6667, 0.6667, 0.3665], ["N", 0.8333, 1.0, 0.3665], ["N", 0.6667, 0.1667, 0.3665], ["N", 0.8333, 0.5, 0.3665], ["N", 0.0, 0.8333, 0.3665], ["N", 1.0, 0.3333, 0.3665], ["H", 0.3333, 1.0, 0.3445], ["H", 0.1667, 0.1667, 0.3445], ["H", 0.3333, 0.5, 0.3445], ["H", 0.5, 0.8333, 0.3445], ["H", 0.6667, 0.6667, 0.3445], ["H", 0.6667, 0.1667, 0.3445], ["H", 0.8333, 0.5, 0.3445], ["H", 0.0, 0.8333, 0.3445], ["H", 1.0, 0.3333, 0.3445], ["Ga", 0.9998, 0.4966, 0.0001], ["Ga", 0.1661, 0.8349, 0.9997], ["Ga", 0.002, 0.002, 0.9985], ["Ga", 0.1668, 0.3368, 0.0013], ["Ga", 0.334, 0.6701, 0.0005], ["Ga", 0.336, 0.1688, 0.9993], ["Ga", 0.5011, 0.5036, 0.0005], ["Ga", 0.6742, 0.8353, 0.9972], ["Ga", 0.4992, 0.0002, 0.9988], ["Ga", 0.6659, 0.3328, 0.0011], ["Ga", 0.8324, 0.665, 0.0022], ["Ga", 0.8326, 0.1658, 0.0007], ["N", 0.1651, 0.6658, 0.0136], ["N", 0.3358, 0.0024, 0.0137], ["N", 0.1685, 0.1688, 0.0128], ["N", 0.3328, 0.5034, 0.0144], ["N", 0.5056, 0.8359, 0.0122], ["N", 0.5002, 0.3359, 0.0138], ["N", 0.6676, 0.6698, 0.014], ["N", 0.8364, 0.0007, 0.0135], ["N", 0.6647, 0.1643, 0.0136], ["N", 0.8342, 0.4987, 0.0144], ["N", 0.0003, 0.8353, 0.0136], ["N", 0.9985, 0.3312, 0.0146], ["Ga", 0.1662, 0.6664, 0.0556], ["Ga", 0.3341, 0.0006, 0.0555], ["Ga", 0.1668, 0.1665, 0.0553], ["Ga", 0.3332, 0.5006, 0.0561], ["Ga", 0.5017, 0.8342, 0.055], ["Ga", 0.4997, 0.3336, 0.0557], ["Ga", 0.6665, 0.6677, 0.0558], ["Ga", 0.8338, 0.9995, 0.0554], ["Ga", 0.666, 0.1658, 0.0557], ["Ga", 0.8337, 0.4997, 0.0561], ["Ga", 0.0005, 0.8342, 0.0556], ["Ga", 0.9997, 0.3331, 0.0562], ["N", 0.0, 0.5, 0.0697], ["N", 0.1667, 0.8333, 0.0697], ["N", 0.0, 0.0, 0.0697], ["N", 0.1667, 0.3333, 0.0697], ["N", 0.3333, 0.6667, 0.0697], ["N", 0.3333, 0.1667, 0.0697], ["N", 0.5, 0.5, 0.0697], ["N", 0.6667, 0.8333, 0.0697], ["N", 0.5, 0.0, 0.0697], ["N", 0.6667, 0.3333, 0.0697], ["N", 0.8333, 0.6667, 0.0697], ["N", 0.8333, 0.1667, 0.0697], ["Ga", 0.0, 0.5, 0.1118], ["Ga", 0.1667, 0.8333, 0.1118], ["Ga", 0.0, 0.0, 0.1118], ["Ga", 0.1667, 0.3333, 0.1118], ["Ga", 0.3333, 0.6667, 0.1118], ["Ga", 0.3333, 0.1667, 0.1118], ["Ga", 0.5, 0.5, 0.1118], ["Ga", 0.6667, 0.8333, 0.1118], ["Ga", 0.5, 0.0, 0.1118], ["Ga", 0.6667, 0.3333, 0.1118], ["Ga", 0.8333, 0.6667, 0.1118], ["Ga", 0.8333, 0.1667, 0.1118], ["N", 0.1667, 0.6667, 0.1256], ["N", 0.3333, 1.0, 0.1256], ["N", 0.1667, 0.1667, 0.1256], ["N", 0.3333, 0.5, 0.1256], ["N", 0.5, 0.8333, 0.1256], ["N", 0.5, 0.3333, 0.1256], ["N", 0.6667, 0.6667, 0.1256], ["N", 0.8333, 1.0, 0.1256], ["N", 0.6667, 0.1667, 0.1256], ["N", 0.8333, 0.5, 0.1256], ["N", 0.0, 0.8333, 0.1256], ["N", 1.0, 0.3333, 0.1256], ["Ga", 0.1667, 0.6667, 0.1677], ["Ga", 0.3333, 1.0, 0.1677], ["Ga", 0.1667, 0.1667, 0.1677], ["Ga", 0.3333, 0.5, 0.1677], ["Ga", 0.5, 0.8333, 0.1677], ["Ga", 0.5, 0.3333, 0.1677], ["Ga", 0.6667, 0.6667, 0.1677], ["Ga", 0.8333, 1.0, 0.1677], ["Ga", 0.6667, 0.1667, 0.1677], ["Ga", 0.8333, 0.5, 0.1677], ["Ga", 0.0, 0.8333, 0.1677], ["Ga", 1.0, 0.3333, 0.1677], ["N", 0.0, 0.5, 0.1815], ["N", 0.1667, 0.8333, 0.1815], ["N", 0.0, 0.0, 0.1815], ["N", 0.1667, 0.3333, 0.1815], ["N", 0.3333, 0.6667, 0.1815], ["N", 0.3333, 0.1667, 0.1815], ["N", 0.5, 0.5, 0.1815], ["N", 0.6667, 0.8333, 0.1815], ["N", 0.5, 0.0, 0.1815], ["N", 0.6667, 0.3333, 0.1815], ["N", 0.8333, 0.6667, 0.1815], ["N", 0.8333, 0.1667, 0.1815], ["Ga", 0.0, 0.5, 0.2236], ["Ga", 0.1667, 0.8333, 0.2236], ["Ga", 0.0, 0.0, 0.2236], ["Ga", 0.1667, 0.3333, 0.2236], ["Ga", 0.3333, 0.6667, 0.2236], ["Ga", 0.3333, 0.1667, 0.2236], ["Ga", 0.5, 0.5, 0.2236], ["Ga", 0.6667, 0.8333, 0.2236], ["Ga", 0.5, 0.0, 0.2236], ["Ga", 0.6667, 0.3333, 0.2236], ["Ga", 0.8333, 0.6667, 0.2236], ["Ga", 0.8333, 0.1667, 0.2236], ["N", 0.1667, 0.6667, 0.2373], ["N", 0.3333, 1.0, 0.2373], ["N", 0.1667, 0.1667, 0.2373], ["N", 0.3333, 0.5, 0.2373], ["N", 0.5, 0.8333, 0.2373], ["N", 0.5, 0.3333, 0.2373], ["N", 0.6667, 0.6667, 0.2373], ["N", 0.8333, 1.0, 0.2373], ["N", 0.6667, 0.1667, 0.2373], ["N", 0.8333, 0.5, 0.2373], ["N", 0.0, 0.8333, 0.2373], ["N", 1.0, 0.3333, 0.2373], ["H", 0.3333, 1.0, 0.2593], ["H", 0.1667, 0.1667, 0.2593], ["H", 0.3333, 0.5, 0.2593], ["H", 0.5, 0.8333, 0.2593], ["H", 0.6667, 0.6667, 0.2593], ["H", 0.6667, 0.1667, 0.2593], ["H", 0.8333, 0.5, 0.2593], ["H", 0.0, 0.8333, 0.2593], ["H", 1.0, 0.3333, 0.2593], ["O", 0.0181, 0.322, 0.8659], ["Zr", 0.0933, 0.9306, 0.7937], ["O", 0.6715, 0.9919, 0.7852], ["O", 0.3306, 0.191, 0.7546], ["O", 0.0621, 0.9252, 0.9079], ["Zr", 0.8734, 0.8077, 0.9339], ["O", 0.7751, 0.4956, 0.8005], ["Zr", 0.9781, 0.285, 0.933], ["O", 0.2249, 0.6781, 0.6876], ["O", 0.7481, 0.5379, 0.8577], ["Zr", 0.8507, 0.3335, 0.6656], ["O", 0.164, 0.3598, 0.9612], ["O", 0.1851, 0.8434, 0.9612], ["O", 0.8262, 0.9863, 0.7309], ["Zr", 0.8122, 0.343, 0.778], ["Zr", 0.8809, 0.0894, 0.7719], ["Zr", 0.2317, 0.4044, 0.875], ["O", 0.0135, 0.9999, 0.9582], ["O", 0.0878, 0.725, 0.8643], ["Zr", 0.6162, 0.3563, 0.8318], ["O", 0.664, 0.3281, 0.9617], ["O", 0.2097, 0.4953, 0.728], ["O", 0.4615, 0.6561, 0.6857], ["Zr", 0.1853, 0.1115, 0.9281], ["O", 0.4824, 0.5212, 0.9623], ["O", 0.6152, 0.5069, 0.6956], ["Al", 0.7685, 0.6532, 0.79], ["Zr", 0.3002, 0.0339, 0.7255], ["Zr", 0.8333, 0.4861, 0.9373], ["O", 0.7255, 0.7265, 0.9046], ["Zr", 0.2509, 0.5134, 0.673], ["O", 0.344, 0.2029, 0.6424], ["O", 0.1096, 0.9765, 0.6975], ["O", 0.2049, 0.3937, 0.83], ["Al", 0.2226, 0.7051, 0.7978], ["O", 0.4811, 0.4212, 0.8521], ["O", 0.3395, 0.661, 0.6413], ["O", 0.9999, 0.1567, 0.6915], ["O", 0.1759, 0.3404, 0.644], ["O", 0.6695, 0.3162, 0.6412], ["O", 0.3324, 0.6859, 0.9597], ["O", 0.0181, 0.4018, 0.6954], ["O", 0.7134, 0.3408, 0.6941], ["O", 0.9788, 0.4876, 0.6422], ["O", 0.8211, 0.6816, 0.6439], ["O", 0.4711, 0.97, 0.6434], ["Zr", 0.5928, 0.9955, 0.739], ["Zr", 0.3727, 0.7522, 0.8789], ["Al", 0.031, 0.3792, 0.8283], ["O", 0.3893, 0.9294, 0.7086], ["O", 0.6392, 0.9841, 0.6941], ["O", 0.7889, 0.668, 0.7511], ["Zr", 0.4209, 0.5077, 0.8174], ["O", 0.6412, 0.3578, 0.7528], ["Al", 0.0946, 0.3077, 0.716], ["O", 0.4647, 0.3191, 0.8027], ["O", 0.3443, 0.1732, 0.9593], ["O", 0.8274, 0.1576, 0.6461], ["O", 0.9736, 0.4594, 0.9608], ["O", 0.1435, 0.8265, 0.6429], ["O", 0.6715, 0.8433, 0.6457], ["O", 0.6027, 0.1914, 0.8536], ["Zr", 0.6317, 0.6614, 0.6683], ["Zr", 0.0971, 0.6012, 0.7223], ["O", 0.8445, 0.1081, 0.9078], ["O", 0.7146, 0.8598, 0.9574], ["Zr", 0.9379, 0.6032, 0.8379], ["O", 0.8272, 0.158, 0.9608], ["O", 0.2117, 0.687, 0.7586], ["O", 0.5241, 0.4871, 0.6432], ["O", 0.1371, 0.1264, 0.7982], ["Al", 0.0997, 0.7892, 0.8989], ["O", 0.1391, 0.254, 0.9113], ["Zr", 0.9974, 0.8053, 0.6678], ["O", 0.7819, 0.1887, 0.7488], ["Zr", 0.5152, 0.2074, 0.9292], ["O", 0.2508, 0.3437, 0.6951], ["O", 0.7548, 0.0703, 0.847], ["O", 0.3977, 0.6025, 0.8581], ["Zr", 0.6038, 0.537, 0.8876], ["O", 0.6244, 0.1313, 0.9097], ["O", 0.4667, 0.0684, 0.7546], ["Al", 0.2282, 0.2534, 0.7715], ["O", 0.6123, 0.6314, 0.8027], ["O", 0.9265, 0.7509, 0.8112], ["O", 0.5161, 0.7926, 0.742], ["O", 0.9038, 0.9154, 0.7754], ["O", 0.3368, 0.4366, 0.7751], ["Zr", 0.8163, 0.0026, 0.6783], ["O", 0.0777, 0.5578, 0.8144], ["Zr", 0.7551, 0.4974, 0.7241], ["Zr", 0.1847, 0.1683, 0.6711], ["O", 0.917, 0.4846, 0.7459], ["O", 0.8845, 0.3708, 0.9101], ["O", 0.6413, 0.4068, 0.9115], ["O", 0.409, 0.4594, 0.9051], ["O", 0.221, 0.8599, 0.8038], ["O", 0.8583, 0.3826, 0.8404], ["O", 0.2678, 0.8195, 0.909], ["O", 0.2277, 0.5456, 0.9024], ["Zr", 0.3341, 0.5157, 0.9394], ["O", 0.9572, 0.6705, 0.7039], ["O", 0.3763, 0.1863, 0.6948], ["O", 0.3493, 0.1484, 0.9047], ["O", 0.1118, 0.9069, 0.7503], ["O", 0.943, 0.6678, 0.9161], ["O", 0.5185, 0.8258, 0.9085], ["Zr", 0.7914, 0.2254, 0.8745], ["O", 0.3599, 0.665, 0.799], ["O", 0.0058, 0.999, 0.6465], ["O", 0.8142, 0.8161, 0.6909], ["O", 0.6205, 0.2112, 0.7985], ["O", 0.4884, 0.9852, 0.957], ["O", 0.8237, 0.65, 0.9625], ["Al", 0.4934, 0.2301, 0.7728], ["Zr", 0.4348, 0.8406, 0.6744], ["Zr", 0.3625, 0.6189, 0.7571], ["O", 0.0803, 0.2233, 0.7493], ["Zr", 0.6694, 0.9889, 0.9309], ["O", 0.9371, 0.2727, 0.7971], ["Zr", 0.5338, 0.3269, 0.6693], ["Zr", 0.916, 0.8637, 0.7333], ["O", 0.44, 0.879, 0.8456], ["Zr", 0.5959, 0.0323, 0.8239], ["Al", 0.3203, 0.8316, 0.9454]]}, "definitions": "The barrier for holes is the channel's valence edge less the insulator's, and that for electrons is the insulator's conduction edge less the channel's. By our own rule, the glass's valence edge passes over one filled level for every 20 anions, which in oxides usually puts it 0.2 to 0.7 eV under the highest, and with nitrogen can put it further. Its conduction edge passes over up to as many empty levels that are spread over fewer than ten atoms.", "run_times": ["r²SCAN and HSE06 on the channel's crystal (4 atoms): 11 s on 16 vCPUs (Intel Xeon).", "melt, quench and vibrations of the glass with PET-MAD, 6 runs (116 atoms): 927 to 3,151 s each on 4 vCPUs (AMD EPYC, Intel Xeon).", "r²SCAN relaxation of the glass in the DFT code, 6 runs (116 atoms): 116 to 660 s each on 16 vCPUs (AMD EPYC, Intel Xeon).", "levels of the glass in the DFT code, once with HSE06 and twice with dielectric-dependent PBE0, 6 runs (116 atoms): 345 to 671 s each on 16 vCPUs (AMD EPYC, Intel Xeon).", "melt and quench of the insulator on the channel with PET-MAD, 10 runs (293 atoms): 1,340 to 3,391 s each on 16 vCPUs (AMD EPYC, Intel Xeon).", "r²SCAN relaxation of the stack in the DFT code, 10 runs (383 atoms): 387 to 665 s each on 16 vCPUs (AMD EPYC, Intel Xeon)."]}